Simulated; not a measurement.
{"formula": "Cs2SnSb2S6", "space_group": "P-3", "property": "band gap", "method": {"name": "HSE06, without phonons or spin–orbit coupling, but for the values that name the coupling", "program": "dft", "known_error": "In our tests on 150 semiconductors to which it gave 1 to 4 eV, HSE06 missed the measured gap by 0.3 eV on average, and was up to about 1 eV too narrow in ionic ones."}, "notes": ["HSE06's band edges were sought on its k-mesh, at points where the ground state's bands lie at or near their edges, and where its own levels pointed to a narrower gap. So a place that symmetry doesn't fix is usually taken from those bands, and is only rough.", "The change that spin–orbit coupling makes to the gap is from HSE06 made self-consistent with it.", "Coordinates of k are in the reciprocal axes of the conventional cell."], "structure": {"cell": {"a": 6.945, "c": 7.915}, "sites": [["Cs", "2d", "1/3", "2/3", 0.4212], ["Sn", "1a", 0, 0, 0], ["Sb", "2d", "1/3", "2/3", 0.9563], ["S", "6g", 0.116, 0.3271, 0.7937]], "relaxed_in": "r²SCAN+rVV10", "starting_structure": "a calculated one, made by putting other elements into a structure from the Materials Project or the Crystallography Open Database and relaxing it with the learned potential PET-OMat"}, "values": {"band_gap_eV": 1.99, "gap_type": "indirect", "valence_top_at": "near k = (0.17, 0, 0.47)", "conduction_bottom_at": "Γ", "least_direct_gap_eV": 2.14, "least_direct_gap_at": "Γ", "band_gap_with_spin_orbit_eV": 1.99, "least_direct_gap_with_spin_orbit_eV": 2.14}, "ground_state": {"method": "r²SCAN+rVV10", "program": "dft", "energy_above_hull_meV_per_atom": 0, "band_gap_eV": 1.49, "band_gap_with_spin_orbit_eV": 1.49, "magnetic_order": "none"}, "run_times": {"this_property": ["HSE06 single point with band energies, 2 runs (11 atoms, bands at 1 k-point): 12 s (18 k-points) and 21 s (4×4×4 k-mesh) on 16 vCPUs (Intel Xeon 6975P-C).", "HSE06+SOC single point with band energies (11 atoms, 18 k-points, bands at 1 k-point): 49 s on 16 vCPUs (AMD EPYC).", "Together these used 22 vCPU-minutes."]}}